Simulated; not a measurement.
{"material": "amorphous Si₇₅C₂₅ at 2.482 g/cm³", "family": "covalent amorphous films", "design": {"base": "Si", "second": "C", "second_percent": 25, "third": null, "third_percent": 0, "fourth": null, "fourth_percent": 0, "packing": 102}, "nominal_atomic_percent": {"C": 25.0, "Si": 75.0}, "method": "One cell of this glass, which learned potentials quenched from the melt and DFT then relaxed. One cell's values scatter about the glass's. Springs hindered gas molecules from forming while it was hot, and where there is Si they also hinder any O from bonding to C or H. The density is an input. So fast a quench leaves far more dangling bonds than a real film has, and the composition may really crystallise or unmix. VASP then calculated the cells in r²SCAN+rVV10 at one k-point, without spin. A cell counts as relaxed if no force is over 0.15 eV/Å. A learned potential proposes how the ions follow a strain or a field, and directions in which it slides are pinned. That can leave one cell's modulus a fifth too high. The moduli are Voigt's averages, an upper bound. Neighbours are counted within 0.4 Å of the sum of their covalent radii but not across four-membered rings, and their means are over the atoms other than hydrogen. The mean bond length averages each kind of bond's median, and leaves out bonds to hydrogen. The formation energy is from the elements' crystals and molecules, whose runs had their own cutoff and k-meshes, with no correction. The electrons' responses are plain r²SCAN's. The spectrum is of independent electrons on a finer mesh, with the empty bands raised by HSE06's shift. The index is at 633 nm, from ε∞ in a finite field, with that spectrum's dispersion. A defect's absorption can pull a cell's index below √ε∞.", "check_against_measurements": {"summary": "Against measurements on deposited films, at their measured densities, this method's mean error, and its root-mean-square error in a change, were: Young's modulus 15% high and 31% (9 cases, and 4 with no value); index 31% high and 76% (10 cases, and 7 with no value); dielectric constant κ 4% low and 23% (13 cases, and 1 with no value). Over amorphous materials of all sorts, they were 1% high and 2% for 50 bond lengths, and 1% high and 13% for 53 coordination numbers. The index did no better than predicting no change. No formation energy or thermal conductivity was compared.", "properties": {"Young's modulus": {"bar": "missed, with an error in a change of 31%, against a bar of 22% and 143% for predicting no change", "least_change_taken_as_resolved": "37%"}, "dielectric constant κ": {"bar": "missed, with an error in a change of 23%, against a bar of 15% and 40% for predicting no change", "least_change_taken_as_resolved": "27%"}, "mean bond length": {"bar": "missed, with an error in a change of 2.7% among films, against a bar of 2% and 22% for predicting no change", "least_change_taken_as_resolved": "4%"}, "mean coordination number": {"bar": "missed, with an error in a change of 13% (15% among films), against a bar of 10% and 69% for predicting no change", "least_change_taken_as_resolved": "17%"}}, "failed": {"refractive index": "an error in a change of 76%, against a bar of 3.5% and 18% for predicting no change"}}, "atoms_in_the_cell": {"C": 25, "Si": 75}, "density_g_per_cm3": 2.482, "youngs_modulus_gpa": 148.908, "mean_coordination": 3.92, "mean_bond_length_angstrom": 2.149, "formation_energy_ev_per_atom": 0.237, "pressure_gpa": -3.768, "bulk_modulus_gpa": 87.892, "shear_modulus_gpa": 61.147, "failures": [], "structure_from_the_learned_potential": {"cubic_cell_side_angstrom": 11.721, "positions_angstrom": {"C": [[11.44, 2.672, 8.661], [0.368, 0.33, 6.731], [0.721, 8.296, 6.728], [5.615, 4.562, 8.74], [4.139, 4.315, 1.986], [0.655, 4.832, 10.477], [9.918, 2.3, 5.898], [4.806, 1.075, 1.0], [3.702, 5.723, 10.719], [2.829, 2.798, 11.373], [0.02, 2.019, 3.155], [4.877, 1.539, 9.476], [2.7, 3.659, 8.492], [9.595, 3.648, 1.725], [0.436, 5.386, 7.307], [1.591, 7.471, 9.534], [3.383, 6.422, 7.386], [1.922, 0.685, 9.321], [5.866, 3.43, 0.059], [1.231, 2.983, 5.828], [0.088, 2.045, 0.01], [10.862, 4.801, 4.354], [2.298, 5.401, 4.47], [0.997, 4.47, 1.772], [7.437, 0.87, 10.817]], "Si": [[0.221, 1.323, 9.884], [0.868, 4.149, 8.717], [11.102, 11.202, 5.46], [9.121, 5.26, 9.072], [0.346, 9.942, 11.253], [8.542, 0.654, 2.7], [10.446, 11.331, 10.281], [11.197, 10.496, 1.613], [2.574, 10.175, 4.312], [0.959, 6.374, 1.48], [10.697, 5.78, 10.71], [3.888, 8.27, 7.525], [5.435, 5.721, 2.187], [7.283, 3.877, 4.818], [6.361, 2.147, 6.239], [11.567, 2.067, 6.829], [1.982, 7.029, 3.588], [2.185, 9.525, 6.597], [1.9, 11.67, 7.556], [6.85, 5.633, 9.504], [5.119, 0.585, 2.726], [8.252, 9.06, 10.503], [9.456, 9.968, 8.639], [9.249, 9.016, 1.063], [5.525, 2.917, 1.869], [11.191, 3.8, 2.745], [6.865, 5.031, 0.167], [2.968, 1.103, 0.588], [7.952, 2.947, 2.682], [9.013, 10.751, 6.484], [2.955, 3.228, 6.656], [10.333, 1.279, 4.222], [3.895, 5.135, 8.816], [0.764, 4.75, 5.466], [1.637, 2.277, 4.106], [1.143, 3.562, 0.065], [5.94, 5.809, 4.52], [4.535, 7.503, 10.972], [4.109, 1.203, 6.3], [7.198, 9.594, 5.589], [10.294, 5.893, 7.208], [9.192, 5.245, 0.829], [2.466, 11.044, 10.531], [3.855, 8.427, 3.481], [3.094, 2.175, 9.594], [4.098, 4.151, 0.063], [6.989, 10.962, 10.099], [1.539, 6.856, 7.709], [0.317, 9.948, 3.748], [11.582, 7.958, 10.027], [8.904, 0.615, 0.212], [9.538, 4.139, 5.548], [3.31, 0.641, 4.187], [0.243, 7.957, 4.893], [10.334, 7.045, 1.819], [5.099, 7.957, 1.566], [2.502, 4.192, 2.975], [9.8, 3.128, 9.526], [5.866, 9.432, 7.634], [0.532, 1.033, 1.555], [6.864, 10.874, 3.494], [10.027, 2.608, 0.161], [3.732, 5.387, 5.758], [1.874, 6.22, 10.884], [7.227, 8.799, 2.363], [2.993, 8.756, 9.695], [7.992, 1.764, 9.145], [5.793, 1.679, 11.17], [5.988, 2.813, 8.5], [6.436, 7.923, 9.544], [10.15, 6.629, 4.168], [7.689, 7.515, 4.407], [4.977, 11.331, 9.083], [10.825, 8.225, 7.776], [8.488, 1.271, 6.773]]}}, "structure_relaxed_by_dft": {"cubic_cell_side_angstrom": 11.721, "positions_angstrom": {"C": [[11.441, 2.671, 8.645], [0.338, 0.321, 6.754], [0.72, 8.302, 6.734], [5.628, 4.554, 8.766], [4.137, 4.319, 1.978], [0.647, 4.819, 10.467], [9.912, 2.313, 5.885], [4.813, 1.083, 0.993], [3.697, 5.717, 10.709], [2.847, 2.8, 11.369], [0.028, 2.009, 3.132], [4.89, 1.559, 9.463], [2.697, 3.67, 8.478], [9.58, 3.634, 1.713], [0.42, 5.388, 7.29], [1.583, 7.444, 9.526], [3.392, 6.419, 7.381], [1.945, 0.694, 9.307], [5.914, 3.453, 0.07], [1.233, 2.978, 5.814], [0.106, 2.044, 11.708], [10.864, 4.803, 4.331], [2.305, 5.4, 4.457], [1.002, 4.476, 1.752], [7.445, 0.837, 10.797]], "Si": [[0.244, 1.327, 9.866], [0.865, 4.152, 8.705], [11.072, 11.211, 5.469], [9.129, 5.263, 9.084], [0.365, 9.905, 11.233], [8.552, 0.65, 2.667], [10.474, 11.331, 10.27], [11.237, 10.486, 1.608], [2.554, 10.209, 4.311], [0.954, 6.399, 1.468], [10.692, 5.761, 10.72], [3.884, 8.27, 7.543], [5.43, 5.736, 2.205], [7.302, 3.902, 4.801], [6.352, 2.156, 6.186], [11.563, 2.072, 6.82], [1.944, 7.023, 3.601], [2.188, 9.538, 6.624], [1.879, 11.672, 7.552], [6.869, 5.62, 9.551], [5.145, 0.596, 2.731], [8.264, 9.068, 10.514], [9.496, 9.954, 8.64], [9.257, 9.008, 1.08], [5.492, 2.912, 1.88], [11.199, 3.794, 2.723], [6.896, 5.087, 0.225], [2.968, 1.114, 0.596], [7.965, 2.932, 2.7], [8.999, 10.755, 6.521], [2.963, 3.228, 6.643], [10.333, 1.285, 4.203], [3.894, 5.135, 8.819], [0.762, 4.745, 5.454], [1.645, 2.265, 4.099], [1.154, 3.562, 0.052], [5.914, 5.813, 4.532], [4.532, 7.493, 10.981], [4.112, 1.175, 6.321], [7.194, 9.599, 5.62], [10.267, 5.902, 7.211], [9.22, 5.271, 0.833], [2.52, 11.033, 10.503], [3.767, 8.463, 3.407], [3.101, 2.198, 9.581], [4.106, 4.156, 0.058], [6.854, 10.901, 10.265], [1.536, 6.845, 7.699], [0.289, 9.945, 3.768], [11.565, 7.918, 10.036], [8.929, 0.61, 0.199], [9.548, 4.159, 5.539], [3.318, 0.652, 4.197], [0.229, 7.955, 4.91], [10.352, 7.056, 1.852], [5.094, 7.966, 1.542], [2.5, 4.188, 2.97], [9.796, 3.122, 9.507], [5.871, 9.44, 7.71], [0.53, 1.029, 1.529], [6.893, 10.866, 3.503], [10.032, 2.602, 0.14], [3.72, 5.379, 5.754], [1.867, 6.207, 10.875], [7.219, 8.787, 2.365], [2.976, 8.724, 9.688], [8.014, 1.751, 9.112], [5.817, 1.706, 11.157], [6.021, 2.811, 8.482], [6.444, 7.902, 9.593], [10.142, 6.643, 4.187], [7.674, 7.518, 4.422], [4.93, 11.349, 9.109], [10.815, 8.215, 7.792], [8.477, 1.282, 6.747]]}}, "run_times": ["melt and quenches on learned NEPs in LAMMPS, and an anneal on PET-MAD-S 1.6, 6 runs (100 atoms): 2,266 to 4,812 s each on 4 vCPUs (AMD EPYC, Intel Xeon).", "r²SCAN+rVV10 relaxation in VASP, 6 runs (100 atoms): 449 to 800 s each on 16 vCPUs (AMD EPYC).", "r²SCAN response to a field in VASP, 3 runs (100 atoms): 2,008 to 3,199 s each on 16 vCPUs (AMD EPYC).", "r²SCAN+rVV10 force constants in VASP, 3 runs (100 atoms): 525 to 840 s each on 16 vCPUs (AMD EPYC, Intel Xeon).", "r²SCAN+rVV10 elastic constants in VASP, 6 runs (100 atoms): 735 to 1,519 s each on 16 vCPUs (AMD EPYC).", "HSE06 levels in VASP, 4 runs (100 atoms): 83 to 126 s each on 16 vCPUs (AMD EPYC, Intel Xeon).", "r²SCAN optical spectrum in VASP, 4 runs (100 atoms): 379 to 567 s each on 16 vCPUs (AMD EPYC, Intel Xeon).", "r²SCAN response to a field in VASP, with no result: 12,510 s on 16 vCPUs (AMD EPYC)."]}